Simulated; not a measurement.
{"material": "amorphous SiO₂/largely crystalline HfO₂ with an oxide layer of 50% Al and 50% Mg", "family": "dipole layers between amorphous silica and largely crystalline hafnia", "design": {"dopant": "Al", "codopant": "Mg", "share": 50}, "added_cations_1e14_per_cm2": {"Al": 3.63, "Mg": 3.63}, "method": "Learned potentials made this structure. NEP89 quenched the two films, and PET-MAD relaxed them, and then, with every mass set to 25 u, melted the middle of the stack at 5000 K, held it at 3200 K for 4.5 ps, cooled it to 1400 K in 9 ps and then to 100 K, and relaxed it. r²SCAN at 500 eV (PAW, Γ point, dipole correction) then relaxed it for up to 12 steps, towards 0.12 eV/Å. Atoms tagged 0 stayed where the potentials put them, and those tagged 2 moved as one body. The undoped stacks' and crystalline oxides' values were calculated beforehand in the DFT code, with the same PAW files. A threshold shift is the vacuum step of a blank, which is the same stack with a layer of HfO₂, less this stack's.", "check_against_measurements": "This method missed its check: for six elements, differences between mean shifts were 0.32 V off, where 0.25 was allowed and predicting no change gives 0.44. That supports a large change's direction, and not its size. The other quantities are unchecked. Measured with Al alone, in other stacks: +40 mV for each 10¹⁴/cm² (Suarez-Segovia et al., IEEE Electron Device Letters), and +0.12 V for 0.56 nm of its oxide (Zheng et al., IEEE Transactions on Electron Devices, 2022).", "limits": "There is no silicon channel, gate metal or fixed charge, and the layer was put at the interface by hand. The potentials have no explicit long-range electrostatics. PET-MAD's energies favour large dipoles more than r²SCAN's do, so it probably exaggerates differences between layers. The slab's free faces can set its gap. The melt's height is fixed by an assumed volume for each oxide, which the added thickness mostly repeats.", "note": "This is one small glass. Its step scatters from glass to glass by 0.6 to 1.2 V, depending on the layer, so only the mean of many is a prediction. A state's shares are as the DFT code divides it among the atoms, and another division would give other shares.", "zero_of_the_shifts": "The blank only adds HfO₂ to HfO₂, which should shift nothing, yet its vacuum step lies 0.26 ± 0.05 V from that of the stack with no layer, for an unknown cause. So the zero of these shifts is unsure by about that much, and those from the blank were mostly more negative than the measured ones.", "threshold_shift_of_all_cells_V": {"mean": -0.264, "standard_error": 0.083, "cells": 128, "mean_from_the_stack_with_no_layer": 0.0}, "r2SCAN": {"vacuum_step_hafnia_less_silica_eV": -1.717, "slab_gap_eV": 4.029, "highest_filled_state_shares": {"O": 0.94, "Si": 0.04, "Hf": 0.0, "Al": 0.0, "Mg": 0.01}, "lowest_empty_state_shares": {"O": 0.44, "Si": 0.0, "Hf": 0.55, "Al": 0.0, "Mg": 0.0}, "threshold_shift_V": 0.037, "largest_force_left_eV_per_angstrom": 0.109, "dopants": {"Al": {"effective_coordination_number": 3.95, "oxygen_bond_angstrom": 1.751, "share_of_its_oxygens_on_Si": 0.53, "share_of_its_oxygens_on_Hf": 0.4}, "Mg": {"effective_coordination_number": 4.48, "oxygen_bond_angstrom": 2.047, "share_of_its_oxygens_on_Si": 0.62, "share_of_its_oxygens_on_Hf": 0.38}}, "Si_O_Si_bridges": 40, "oxygens_on_one_Si": 16, "O_O_bonds": 0}, "structure_from_the_learned_potentials": {"cell_angstrom": [10.5, 10.5, 28.0], "elements": "O O Si O O Si O Si Si O O O Si O O O O O O O O O O Si O O O O O Si Si O Si Si O O O O Si O O O O Si Si O Si Si Si O O Si Si O Si O O O Si O O O Si O Si O O Si O O O Si O O Hf O O O Hf O Hf O O O O O O Hf O O Hf O O O O O Hf O Hf O Hf O Hf O Hf Hf O Hf Hf Hf O Hf O O Hf O O Hf O Hf O Hf O O O O O O O O Hf Hf O Hf O O O O Hf O Hf O O O O Al Mg Mg O O Mg O O Al O Al O Mg O O Al O", "tags": "101110010000011110111100011001100101111000100010100000101101001000011010121221211211122112111121122211222212222121212122112212211112111222211212111111111111111111", "positions_angstrom": [[7.565, 6.885, 13.641], [4.267, 9.809, 8.715], [2.727, 2.875, 10.577], [2.66, 1.39, 14.235], [1.733, 2.737, 11.911], [1.011, 0.326, 6.668], [6.202, 9.382, 6.794], [10.023, 8.821, 15.703], [4.406, 6.244, 7.136], [1.91, 1.123, 5.566], [3.037, 5.492, 7.527], [6.726, 3.792, 5.107], [10.164, 8.204, 6.555], [1.009, 6.524, 10.112], [0.11, 2.099, 13.914], [0.828, 8.239, 12.123], [8.221, 3.146, 11.54], [7.624, 4.59, 7.525], [2.099, 9.461, 10.262], [8.602, 8.088, 16.07], [4.06, 3.483, 11.302], [2.978, 1.386, 9.934], [8.337, 10.475, 7.785], [10.288, 6.881, 9.096], [7.386, 8.302, 8.834], [2.137, 3.824, 9.368], [8.227, 9.1, 11.495], [5.408, 3.419, 7.388], [9.9, 5.67, 8.09], [1.883, 9.472, 11.853], [6.199, 6.728, 12.665], [10.489, 1.35, 7.373], [3.357, 1.663, 6.093], [1.03, 6.609, 11.752], [8.288, 2.269, 6.453], [5.006, 7.419, 13.51], [8.031, 1.261, 13.266], [3.959, 4.201, 13.948], [7.766, 8.002, 10.384], [9.252, 4.658, 5.603], [2.946, 2.609, 7.374], [0.332, 9.541, 5.942], [5.811, 5.193, 12.404], [2.288, 4.052, 7.702], [7.985, 3.82, 6.135], [8.599, 2.178, 9.089], [7.476, 2.442, 10.243], [4.647, 9.438, 7.174], [2.837, 10.428, 9.214], [0.233, 6.815, 5.92], [1.908, 10.267, 7.892], [6.268, 4.406, 8.378], [8.918, 1.454, 7.691], [4.84, 5.424, 5.771], [4.896, 3.88, 12.647], [10.433, 8.205, 8.169], [3.29, 9.367, 12.544], [6.508, 3.694, 9.767], [7.622, 9.087, 7.448], [9.068, 7.044, 10.184], [4.16, 0.255, 6.321], [5.475, 5.844, 8.345], [1.493, 1.657, 13.132], [4.175, 7.852, 6.927], [10.364, 5.351, 6.558], [8.543, 8.26, 6.395], [1.026, 4.237, 6.701], [7.6, 2.843, 13.019], [5.966, 2.731, 13.048], [4.233, 2.712, 5.177], [6.69, 1.139, 10.636], [5.255, 3.833, 5.792], [5.468, 4.067, 16.918], [6.708, 0.721, 22.833], [6.098, 2.518, 18.156], [6.712, 4.22, 22.843], [1.457, 0.718, 22.834], [5.437, 0.823, 19.175], [2.753, 9.461, 22.464], [5.729, 9.263, 16.916], [6.074, 5.845, 18.487], [9.478, 2.468, 21.074], [0.283, 0.778, 19.18], [3.99, 6.122, 17.968], [5.337, 1.431, 16.463], [9.15, 7.72, 22.886], [6.756, 5.967, 20.881], [3.604, 4.531, 16.652], [5.591, 4.098, 19.317], [6.753, 9.47, 20.876], [2.058, 6.225, 18.87], [8.48, 0.804, 15.823], [5.677, 7.705, 19.217], [7.942, 5.568, 17.808], [6.758, 2.477, 20.879], [0.635, 7.717, 15.398], [9.55, 4.332, 17.659], [1.505, 5.964, 20.881], [2.755, 2.464, 22.467], [6.709, 7.722, 22.834], [6.338, 9.591, 18.771], [0.03, 9.769, 16.974], [8.005, 9.467, 22.46], [4.225, 9.463, 21.074], [0.091, 0.718, 21.36], [8.006, 2.466, 22.464], [2.51, 0.551, 17.862], [8.006, 5.967, 22.466], [2.754, 5.962, 22.469], [0.09, 7.717, 21.36], [3.898, 7.714, 22.891], [3.444, 0.92, 16.024], [3.903, 4.213, 22.893], [8.09, 2.734, 17.942], [5.339, 7.715, 21.363], [0.544, 7.684, 19.229], [4.228, 5.965, 21.08], [9.305, 1.01, 17.61], [1.457, 7.714, 22.836], [0.094, 4.218, 21.364], [0.16, 4.134, 19.267], [1.323, 9.487, 18.67], [9.15, 0.715, 22.885], [9.477, 9.468, 21.068], [3.276, 6.303, 15.493], [3.898, 0.709, 22.887], [1.508, 2.474, 20.88], [1.036, 5.586, 17.31], [9.535, 5.34, 15.786], [8.088, 10.292, 18.494], [4.24, 7.838, 16.608], [5.344, 4.217, 21.368], [2.768, 8.206, 18.033], [1.649, 2.51, 18.551], [1.341, 4.88, 14.544], [4.23, 2.467, 21.08], [1.504, 9.465, 20.877], [9.153, 4.216, 22.887], [5.339, 0.715, 21.361], [0.111, 2.601, 17.197], [7.774, 6.391, 15.6], [1.461, 4.217, 22.842], [5.998, 6.674, 16.485], [9.478, 5.967, 21.077], [6.52, 7.289, 11.167], [9.368, 0.87, 14.277], [9.378, 8.029, 12.766], [6.569, 0.1, 15.511], [3.653, 9.361, 15.353], [8.237, 3.851, 14.078], [10.11, 4.3, 13.633], [2.753, 2.731, 16.684], [9.772, 9.618, 14.287], [4.479, 9.09, 13.719], [10.249, 6.053, 12.579], [0.694, 6.027, 15.661], [5.915, 10.048, 13.774], [6.946, 0.02, 12.143], [2.747, 4.194, 18.691], [1.087, 0.281, 12.369], [2.844, 5.545, 13.881], [2.454, 6.144, 12.315]]}, "structure_after_r2SCAN": {"cell_angstrom": [10.5, 10.5, 28.0], "elements": "O O Si O O Si O Si Si O O O Si O O O O O O O O O O Si O O O O O Si Si O Si Si O O O O Si O O O O Si Si O Si Si Si O O Si Si O Si O O O Si O O O Si O Si O O Si O O O Si O O Hf O O O Hf O Hf O O O O O O Hf O O Hf O O O O O Hf O Hf O Hf O Hf O Hf Hf O Hf Hf Hf O Hf O O Hf O O Hf O Hf O Hf O O O O O O O O Hf Hf O Hf O O O O Hf O Hf O O O O Al Mg Mg O O Mg O O Al O Al O Mg O O Al O", "tags": "101110010000011110111100011001100101111000100010100000101101001000011010121221211211122112111121122211222212222121212122112212211112111222211212111111111111111111", "positions_angstrom": [[7.668, 6.666, 13.36], [4.267, 9.809, 8.715], [2.701, 2.792, 10.534], [2.747, 1.177, 14.001], [1.688, 2.636, 11.838], [1.011, 0.326, 6.668], [6.202, 9.382, 6.794], [10.155, 8.446, 15.414], [4.406, 6.244, 7.136], [1.91, 1.123, 5.566], [3.037, 5.492, 7.527], [6.726, 3.792, 5.107], [10.164, 8.204, 6.555], [1.049, 6.448, 10.006], [0.131, 1.889, 13.807], [0.843, 8.049, 12.03], [8.254, 3.101, 11.532], [7.624, 4.59, 7.525], [2.067, 9.334, 10.167], [8.819, 7.578, 15.739], [4.054, 3.34, 11.27], [2.951, 1.304, 9.934], [8.337, 10.475, 7.785], [10.288, 6.881, 9.096], [7.386, 8.302, 8.834], [2.135, 3.787, 9.364], [8.173, 9.036, 11.463], [5.408, 3.419, 7.388], [9.9, 5.67, 8.09], [1.864, 9.298, 11.754], [6.252, 6.558, 12.511], [10.489, 1.35, 7.373], [3.357, 1.663, 6.093], [1.108, 6.437, 11.639], [8.288, 2.269, 6.453], [5.08, 7.232, 13.407], [8.079, 1.157, 13.184], [4.107, 4.049, 13.905], [7.742, 7.953, 10.348], [9.252, 4.658, 5.603], [2.946, 2.609, 7.374], [0.332, 9.541, 5.942], [5.847, 5.022, 12.265], [2.288, 4.052, 7.702], [7.985, 3.82, 6.135], [8.599, 2.178, 9.089], [7.478, 2.45, 10.219], [4.647, 9.438, 7.174], [2.822, 10.364, 9.203], [0.233, 6.815, 5.92], [1.908, 10.267, 7.892], [6.268, 4.406, 8.378], [8.918, 1.454, 7.691], [4.84, 5.424, 5.771], [4.966, 3.706, 12.551], [10.433, 8.205, 8.169], [3.286, 9.165, 12.4], [6.528, 3.72, 9.777], [7.622, 9.087, 7.448], [9.096, 7.039, 10.22], [4.16, 0.255, 6.321], [5.475, 5.844, 8.345], [1.515, 1.488, 13.006], [4.175, 7.852, 6.927], [10.364, 5.351, 6.558], [8.543, 8.26, 6.395], [1.026, 4.237, 6.701], [7.628, 2.731, 12.985], [6.009, 2.558, 12.98], [4.233, 2.712, 5.177], [6.659, 1.158, 10.565], [5.255, 3.833, 5.792], [5.704, 3.71, 16.574], [6.939, 0.354, 22.475], [6.327, 2.169, 17.843], [6.942, 3.853, 22.485], [1.688, 0.352, 22.476], [5.683, 0.449, 18.831], [2.984, 9.094, 22.107], [5.994, 8.913, 16.558], [6.289, 5.477, 18.097], [9.709, 2.101, 20.716], [0.506, 0.421, 18.854], [4.23, 5.762, 17.595], [5.506, 1.107, 16.192], [9.381, 7.353, 22.528], [6.987, 5.6, 20.524], [3.859, 4.202, 16.242], [5.805, 3.749, 18.966], [6.984, 9.103, 20.518], [2.324, 5.884, 18.54], [8.598, 0.463, 15.604], [5.906, 7.338, 18.844], [8.135, 5.141, 17.393], [6.988, 2.11, 20.522], [0.848, 7.44, 15.072], [9.806, 3.98, 17.301], [1.736, 5.598, 20.524], [2.986, 2.097, 22.109], [6.94, 7.355, 22.477], [6.584, 9.221, 18.424], [0.184, 9.414, 16.662], [8.235, 9.1, 22.102], [4.456, 9.096, 20.716], [0.322, 0.351, 21.002], [8.236, 2.099, 22.106], [2.711, 0.229, 17.547], [8.236, 5.6, 22.109], [2.985, 5.595, 22.111], [0.321, 7.35, 21.003], [4.129, 7.347, 22.534], [3.614, 0.623, 15.748], [4.134, 3.846, 22.536], [8.308, 2.38, 17.644], [5.57, 7.348, 21.006], [0.763, 7.334, 18.887], [4.458, 5.598, 20.723], [9.507, 0.671, 17.344], [1.688, 7.347, 22.479], [0.325, 3.851, 21.006], [0.371, 3.729, 18.93], [1.522, 9.123, 18.314], [9.38, 0.348, 22.527], [9.707, 9.102, 20.71], [3.301, 6.096, 15.263], [4.128, 0.342, 22.529], [1.738, 2.107, 20.522], [1.195, 5.27, 17.054], [9.828, 4.986, 15.45], [8.343, 9.902, 18.22], [4.472, 7.516, 16.303], [5.575, 3.85, 21.01], [3.025, 7.869, 17.767], [1.862, 2.2, 18.227], [1.529, 4.573, 14.272], [4.461, 2.1, 20.722], [1.734, 9.098, 20.52], [9.384, 3.849, 22.529], [5.57, 0.348, 21.004], [0.329, 2.244, 16.851], [7.959, 5.854, 15.229], [1.691, 3.85, 22.484], [6.181, 6.278, 16.092], [9.708, 5.6, 20.72], [6.486, 7.17, 11.026], [9.454, 0.565, 14.06], [9.368, 7.777, 12.572], [6.713, -0.193, 15.24], [3.766, 9.093, 15.162], [8.182, 3.826, 14.034], [10.226, 4.075, 13.509], [2.97, 2.444, 16.394], [9.82, 9.31, 14.048], [4.515, 8.895, 13.518], [10.355, 5.805, 12.441], [0.962, 5.763, 15.404], [5.901, 9.908, 13.545], [6.929, -0.022, 12.002], [2.96, 3.881, 18.374], [1.065, 0.117, 12.251], [2.956, 5.37, 13.656], [2.575, 6.006, 12.116]]}, "run_times": ["melt and quench of 2 cells with the learned potential PET-MAD, 64 runs (162 atoms): 2,383 to 5,736 s each on 4 vCPUs (AMD EPYC, Intel Xeon).", "r²SCAN relaxation, 128 runs (162 atoms): 90 to 1,083 s each on 16 vCPUs (AMD EPYC, Intel Xeon).", "HSE06 single point, 4 runs (162 atoms): 473 to 665 s each on 16 vCPUs (AMD EPYC, Intel Xeon)."]}